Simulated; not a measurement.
{"formula": "Ti2FeAu", "space_group": "P4/mmm", "property": "magnetic ground state among collinear orders", "method": {"name": "r²SCAN", "program": "dft", "known_error": "On metals of V to Ni other than oxides and halides in our tests, it told rightly whether a magnet has a net moment or is an antiferromagnet in 82 of 96, made strong magnets' net moments 14% too large on average, and gave moments to 13 of 22 that have no magnetic order. Its competing phases and elements may have used any of our builds. Put on one zero, their energies agreed within 0.13 meV per atom in nine of ten, but about one magnetic run in fifty ended in another state."}, "notes": ["The moments are spins alone, and a site's is that within a sphere whose radius is about 0.4 of its atom's shortest bond.", "The values with spin–orbit coupling rest on a further run, with no atom moved and the spins started along c. All the others leave it out.", "r²SCAN puts the magnetic metals Cr, Fe and Co too low in energy beside many of their compounds, so one that has been made can seem unstable, most of all where that element is among its competing phases.", "Plain r²SCAN's moments in the antiferromagnetic metals that we tested were about right where the measured ones are large, but 1 to 2 μB too high where those are about 2 μB or less. Plain r²SCAN also gives moments, small or large, to many metals that have no magnetic order."], "caution": "Some of these results are doubtful; see the notes after them.", "structure": {"cell": {"a": 3.074, "c": 6.486}, "sites": [["Ti", "2g", 0, 0, 0.2202], ["Fe", "1c", 0.5, 0.5, 0], ["Au", "1d", 0.5, 0.5, 0.5]], "relaxed_in": "r²SCAN", "starting_structure": "a calculated one from the Alexandria database"}, "values": {"magnetic_order": "antiferromagnetic", "kind_of_order_is_decided_in_this_method": true, "net_moment_μB_per_formula_unit": 0.0, "site_moments_μB": {"Ti": [0.63, -0.63], "Fe": [2.09, -2.09]}, "with_spin_orbit": {"sizes_of_spin_moments_μB": {"Ti": 0.62, "Fe": 2.1}}, "without_it_on_the_same_k_points": {"sizes_of_spin_moments_μB": {"Ti": 0.62, "Fe": 2.1}}, "list_of_orders": [{"order": "the ground state's order (spins opposed in none of the Fe–Fe pairs at 3.11 Å, none at 4.39 Å and all at 6.36 Å)", "energy_meV_per_magnetic_atom": -8.6}, {"order": "spins opposed in none of the Fe–Fe pairs at 3.11 Å, none at 4.39 Å and half at 6.36 Å", "energy_meV_per_magnetic_atom": -4.4}, {"order": "parallel spins on Fe with Ti opposed", "energy_meV_per_magnetic_atom": 0}, {"order": "spins opposed in half of the Fe–Fe pairs at 3.11 Å, half at 4.39 Å and none at 6.36 Å", "energy_meV_per_magnetic_atom": 201}, {"order": "spins opposed in all of the Fe–Fe pairs at 3.11 Å, none at 4.39 Å and none at 6.36 Å", "energy_meV_per_magnetic_atom": 311}]}, "ground_state": {"method": "r²SCAN", "program": "dft", "energy_above_hull_meV_per_atom": 33}, "notes_on_the_results": {"notes": ["By their coarse meshes of k-points, the list's energies can be several meV off.", "Spins are parallel out to 6.15 Å, and opposed in all of the Fe–Fe pairs at 6.49 Å and in none at 6.87 Å. The spins form alternating (001) layers, 6.5 Å apart.", "This is the lowest state found from 18 collinear starts. The list's distances and energies, per Fe, are from rougher runs with fewer k-points, on the structure relaxed from parallel spins. With the two compared states relaxed and with the full k-points, this state lies 21 meV per Fe below the state whose large Fe spins are parallel. The list leaves out further states, from +233 up.", "This order ends lower than in the list, after a relaxation that strains the crystal by up to 2.0%."]}}